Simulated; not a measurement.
{"formula": "KAgCl4", "space_group": "C2/c", "property": "refractive index and optical absorption", "method": {"name": "r²SCAN+rVV10 by independent particles, moved to HSE06's gap, without excitons, local fields, phonons or spin–orbit coupling", "program": "dft", "known_error": "In our tests on 54 crystals with direct gaps over 1.2 eV, it missed the refractive index measured below the gap by 3% on average, while Abbe numbers were about a quarter too high, and absorption near the edge was often only half the measured."}, "notes": ["The onsets share the error of HSE06's gap. In our one test on a compound with trivalent Cu, Ag or Au, the mixed-valent AgO, HSE06's gap was a few tenths of an eV narrower than the measured one, though it often overstates other metals' gaps between d levels.", "Coordinates of k are in the reciprocal axes of the conventional cell.", "The remaining notes are on the crystal's structure and ground state.", "The gap of a halide in r²SCAN+rVV10 is typically 25 to 35% too narrow, by our tests."], "values": {"refractive_index_at_long_wavelengths": 2.24, "electronic_permittivity": 5.02, "refractive_index_at_589_nm": 3.19, "refractive_index_at_589_nm_by_polarisation": {"nearly perpendicular to the bc plane": 2.84, "at 8° from c": 3.07, "along b": 3.6}, "birefringence_at_long_wavelengths": 0.192, "birefringence_at_589_nm": 0.769, "abbe_number": null, "onset_of_direct_absorption_at_1_per_μm_eV": 2.16, "onset_above_band_gap_eV": 0.07, "onset_of_direct_absorption_at_10_per_μm_eV": 2.2, "direct_absorption_at_589_nm_per_μm": 0, "efficiency_of_an_ideal_solar_cell_0.5_μm_thick_by_direct_absorption_percent": 18.6}, "structure": {"cell": {"a": 12.324, "b": 5.558, "c": 9.383, "beta": 102}, "sites": [["K", "4e", 0, 0.2628, 0.25], ["Ag", "4c", 0.25, 0.25, 0], ["Cl", "8f", 0.0594, 0.2419, 0.9316], ["Cl", "8f", 0.2374, 0.4294, 0.6553]], "relaxed_in": "r²SCAN+rVV10", "starting_structure": "a calculated one from the Alexandria database"}, "ground_state": {"method": "r²SCAN+rVV10", "program": "dft", "energy_above_hull_meV_per_atom": 30, "magnetic_order": "none"}, "notes_on_the_results": {"notes": ["Every transition is moved up by 0.82 eV, which makes the least direct gap 2.16 eV, as in HSE06. The band gap in HSE06 is 2.09 eV, and without phonons nothing is absorbed between the two.", "The transition across r²SCAN+rVV10's least direct gap, at a point near k = (0.01, 0.58, −0.01), is weak: its Kane energy 2|p|²/m is 0.12 eV, as a mean over polarisations. The first transition at that point whose mean Kane energy is 1 eV or more lies 2.27 eV higher. But absorption is strong just above that gap, so the transition across the least direct gap doesn't describe the edge.", "The polarisations' onsets lie close together: their spread, from where one reaches 1 per μm to where all do, is 0.04 eV.", "Up to 9 eV, the mean ε₂, smoothed by 0.1 eV, has peaks of 8.3 at 2.4 eV and 4.9 at 4.5 eV.", "The mean index doesn't rise from 656 nm to 486, where it is 2.73 and 2.36, so it has no Abbe number.", "Sunlight (AM1.5G) offers 12.7 mA/cm² above the band gap of 2.09 eV, of which a film 500 nm thick on a mirror, with no reflection at its front, absorbs 11.3 by direct transitions. With only the radiative loss of a perfect absorber with that gap, a film's efficiency would be 18.6%.", "In hindsight, the test on AgO probably shows no error of HSE06's."]}, "run_times": {"this_property": ["HSE06 single point with band energies (12 atoms, 50 k-points, bands at 7 k-points): 30 s on 16 vCPUs (Intel Xeon).", "r²SCAN+rVV10 single point with independent-particle optics (12 atoms, 60 k-points, 113 bands, k·p interpolation between the k-points): 61 s on 4 vCPUs (Intel Xeon).", "r²SCAN+rVV10 single point with independent-particle optics (12 atoms, 60 k-points, 1 k-point for the optics, 19 empty bands): 43 s on 4 vCPUs (Intel Xeon).", "Together these used 15 vCPU-minutes."]}}